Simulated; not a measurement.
{"reaction": "V(iBu)4 → VH(iBu)3 + Me2C=CH2", "what": "β-Hydride elimination from iBu in tetraisobutylvanadium, in the gas", "ligands": {"iBu": "isobutyl"}, "about": "Each species is calculated as one uncharged molecule in vacuum, in its lowest form found, whatever its form in a real solid, liquid or vapour. Molecules are chosen to fill series, and some have never been made.", "series": ["β-Hydride elimination from iBu in M(iBu)4, in the gas", "β-Hydride elimination from X in VX4, in the gas"], "method": {"program": "The DFT code, in Gaussian basis sets, with all electrons and scalar relativity (X2C).", "structures": "Shapes, conformers and spins were searched with the learned potential OrbMol-v2. The lowest few of each spin were then relaxed in PBE0-D3(BJ), which also gave the harmonic vibrations. That used x2c-TZVPPall on C and H, and the energies' basis on other atoms.", "energies": "Single points on those structures, each with a search for lower electronic states, in x2c-TZVPPall (quadruple zeta from K on) with added diffuse functions, and with no counterpoise correction. Open shells are unrestricted, and so is a singlet where that lowers it. Each species has the spin that is lowest in ωB97M-V, which is the main method. ωB97M(2) is a double hybrid. Its second-order term can fail badly for a partly filled d shell, above all in the first row.", "thermal_terms": "An ideal gas at 1 bar, of rigid rotors with PBE0-D3(BJ)'s unscaled harmonic vibrations. The entropy of modes under about 100 cm⁻¹ is damped by Grimme's formula. Only one conformer counts, so entropies and free energies of floppy molecules are rough. All the methods share these terms, and the spin–orbit shift.", "charges_and_bond_orders": "Intrinsic charges and spin populations come from the DFT code's own form of intrinsic atomic orbitals, and bond orders are Wiberg–Mayer indices in similar orbitals.", "spin_orbit_coupling": "Only degenerate radicals' first-order lowering is counted, from their PBE0 orbitals, or for a free atom from the DFT code's built-in PBE atom."}, "check_against_measurements": "This kind of step is unchecked, as the check had no such case. On 16 measured enthalpies of reductive elimination (of H2, CH4, SiH4 or a halogen, mostly from groups 13 and 14), ωB97M-V is off by a mean of 11 kJ/mol (3.7%), and passes the marks that were set beforehand.", "check_of_the_search": "Of 139 random reactions that were searched again, with 2.5 times the effort and other random starts, 0 of 263 species and 2 of 32 saddles came out over 4 kJ/mol lower. The largest fall in a barrier was 41 kJ/mol (13%). The reaction enthalpies moved by a mean of 0.1 kJ/mol (0.04%). That leaves out 1 whose repeat hadn't ended.", "products_less_reactants": {"enthalpy_at_298_K_kJ_per_mol": {"ωB97M-V": 104.3, "PBE0-D3(BJ)": 115.8, "r²SCAN-D4": 106.7, "ωB97M(2)": 103.7}, "agreement": "The 4 values agree on its sign. They span 12 kJ/mol, or 12% of ωB97M-V's.", "its_parts_kJ_per_mol": {"ωB97M-V electronic energy": 119.8, "spin–orbit shift": 0.0, "PBE0-D3(BJ) zero-point energy": -14.9, "heating to 298 K": -0.6}, "PBE0-D3(BJ)_entropy_at_298_K_J_per_mol_K": 172, "ωB97M-V_Gibbs_energy_at_1_bar_kJ_per_mol": {"298 K": 53, "500 K": 16, "700 K": -22}, "D3(BJ)_dispersion's_part_of_PBE0's_value_kJ_per_mol": 22.6}, "barrier": {"path": "One step, in the reactant's spin, in which a hydrogen moves from the ligand's β carbon to the centre, through a four-membered ring. No other mechanism was searched, and one may be faster.", "no_result": "The learned potential OrbMol-v2 found a saddle point, but neither PBE0-D3(BJ) nor ωB97M-V gave one from it that joins these reactants and products. That doesn't show that there is none."}, "species": [{"species": "V(iBu)4", "name": "tetraisobutylvanadium", "formula": "C16H36V", "spin": "doublet", "⟨S²⟩_in_ωB97M-V": 0.769, "starts_relaxed": {"by the learned potential": 52, "by DFT, until clearly higher": 2}, "in_PBE0-D3(BJ)": {"bonds_to_the_centre": [{"ligand": "iBu", "count": 3, "distances_Å": {"V–C": 2.011}, "bond_order": 0.86, "relaxed_force_constant_N_per_m": 187, "ligand's_intrinsic_charge_e": -0.31}, {"ligand": "iBu", "count": 1, "distances_Å": {"V–C": 2.023}, "bond_order": 0.86, "relaxed_force_constant_N_per_m": 182, "ligand's_intrinsic_charge_e": -0.33}], "angles_degrees": {"C–V–C": [102, 106, 107, 109, 115, 117]}, "centre's_charge_e": {"intrinsic": 1.28, "Bader": 1.7}, "centre's_intrinsic_spin_population": 1.18, "dipole_moment_D": 0.18, "highest_filled_level_eV": -6.08, "orbital_gap_eV": 4.28, "zero_point_energy_kJ_per_mol": 1260.4, "entropy_at_298_K_J_per_mol_K": 722, "strongest_harmonic_infrared_bands_[cm⁻¹,km/mol]": [[1498, 75], [3033, 264], [3105, 107], [3112, 290], [3118, 133]], "atoms_Å": "V 0.000 0.000 0.000; C 1.552 2.294 2.177; C 0.435 1.424 2.733; C -0.270 2.138 3.881; C -0.552 1.003 1.653; H 2.259 2.577 2.961; H 2.113 1.785 1.390; H 1.146 3.216 1.750; H 0.891 0.515 3.141; H -0.738 3.061 3.527; H 0.432 2.402 4.678; H -1.054 1.513 4.313; H -1.006 1.890 1.173; H -1.381 0.423 2.084; C -3.045 -1.444 -2.889; C -1.652 -1.064 -2.401; C -0.704 -2.248 -2.534; C -1.692 -0.526 -0.975; H -3.731 -0.597 -2.823; H -3.026 -1.785 -3.928; H -3.456 -2.253 -2.278; H -1.281 -0.263 -3.052; H -0.996 -3.053 -1.853; H 0.327 -1.974 -2.299; H -0.713 -2.651 -3.549; H -2.079 -1.303 -0.294; H -2.383 0.325 -0.901; C -0.638 -3.066 1.678; C 0.686 -2.367 1.945; C 1.765 -3.391 2.287; C 1.118 -1.482 0.784; H -1.457 -2.353 1.561; H -0.583 -3.663 0.763; H -0.900 -3.739 2.498; H 0.552 -1.724 2.823; H 1.483 -3.992 3.155; H 2.717 -2.903 2.506; H 1.926 -4.071 1.445; H 2.079 -0.996 1.006; H 1.281 -2.092 -0.124; C 1.924 3.143 -2.468; C 0.837 2.531 -1.590; C -0.532 2.740 -2.221; C 1.112 1.058 -1.314; H 1.952 2.646 -3.442; H 1.747 4.208 -2.639; H 2.909 3.033 -2.010; H 0.850 3.066 -0.633; H -1.336 2.377 -1.577; H -0.717 3.797 -2.424; H -0.603 2.202 -3.171; H 1.073 0.480 -2.252; H 2.128 0.918 -0.915"}}, {"species": "VH(iBu)3", "name": "hydridotriisobutylvanadium", "formula": "C12H28V", "spin": "doublet", "⟨S²⟩_in_ωB97M-V": 0.77, "starts_relaxed": {"by the learned potential": 60, "by DFT, until clearly higher": 3}, "in_PBE0-D3(BJ)": {"bonds_to_the_centre": [{"ligand": "H", "count": 1, "distances_Å": {"V–H": 1.67}, "bond_order": 0.84, "relaxed_force_constant_N_per_m": 170, "ligand's_intrinsic_charge_e": -0.34}, {"ligand": "iBu", "count": 1, "distances_Å": {"V–C": 2.018}, "bond_order": 0.88, "relaxed_force_constant_N_per_m": 191, "ligand's_intrinsic_charge_e": -0.32}, {"ligand": "iBu", "count": 1, "distances_Å": {"V–C": 1.976}, "bond_order": 0.85, "relaxed_force_constant_N_per_m": 192, "ligand's_intrinsic_charge_e": -0.28}, {"ligand": "iBu", "count": 1, "distances_Å": {"V–C": 1.999}, "bond_order": 0.83, "relaxed_force_constant_N_per_m": 209, "ligand's_intrinsic_charge_e": -0.23}], "angles_degrees": {"C–V–C": [98, 108, 112], "C–V–H": [110, 111, 117]}, "centre's_charge_e": {"intrinsic": 1.16, "Bader": 1.65}, "centre's_intrinsic_spin_population": 1.2, "dipole_moment_D": 1.43, "highest_filled_level_eV": -6.32, "orbital_gap_eV": 4.53, "zero_point_energy_kJ_per_mol": 962.2, "entropy_at_298_K_J_per_mol_K": 604, "strongest_harmonic_infrared_bands_[cm⁻¹,km/mol]": [[660, 92], [1726, 336], [3029, 89], [3037, 63], [3112, 165]], "atoms_Å": "V 0.000 0.000 0.000; H -1.599 0.343 -0.337; C -0.465 -1.761 -2.996; C 0.942 -1.568 -2.444; C 1.973 -1.678 -3.562; C 1.058 -0.244 -1.700; H -0.704 -0.969 -3.712; H -0.563 -2.719 -3.511; H -1.221 -1.722 -2.208; H 1.141 -2.381 -1.735; H 1.901 -2.639 -4.078; H 1.818 -0.887 -4.302; H 2.989 -1.576 -3.174; H 0.820 0.597 -2.369; H 2.088 -0.076 -1.344; C 2.043 -2.016 2.619; C 1.405 -2.453 1.308; C 1.153 -3.957 1.310; C 0.131 -1.669 1.050; H 2.252 -0.946 2.625; H 2.979 -2.550 2.799; H 1.372 -2.228 3.457; H 2.117 -2.241 0.500; H 2.077 -4.515 1.485; H 0.733 -4.289 0.357; H 0.443 -4.224 2.097; H -0.450 -2.120 0.205; H -0.541 -1.675 1.917; C -0.378 3.346 1.117; C 0.545 2.364 0.409; C 1.738 3.052 -0.236; C 0.943 1.197 1.293; H 0.152 3.821 1.946; H -1.254 2.837 1.521; H -0.723 4.128 0.437; H -0.084 1.992 -0.453; H 1.420 3.812 -0.954; H 2.343 3.541 0.531; H 2.373 2.337 -0.761; H 0.502 1.219 2.289; H 2.019 1.030 1.352"}}, {"species": "Me2C=CH2", "name": "isobutene", "formula": "C4H8", "smiles": "C=C(C)C", "spin": "singlet"}], "run_times": ["search over shapes, conformers and spins, with the learned potential OrbMol-v2, 3 runs (12 to 53 atoms): 18 to 816 s each on 4 vCPUs (AMD EPYC, Intel Xeon).", "PBE0-D3(BJ) relaxations and vibrations, in the DFT code (53 atoms): 1,617 s on 32 vCPUs (AMD EPYC).", "single points in four functionals, with PBE0's charges and bond orders, in the DFT code (53 atoms): 758 s on 32 vCPUs (AMD EPYC).", "PBE0-D3(BJ) relaxations and vibrations, in the DFT code (41 atoms): 2,032 s on 16 vCPUs (AMD EPYC).", "single points in four functionals, with PBE0's charges and bond orders, in the DFT code (41 atoms): 479 s on 16 vCPUs (AMD EPYC).", "PBE0-D3(BJ) relaxations and vibrations, in the DFT code (12 atoms): 16 s on 4 vCPUs (AMD EPYC).", "single points in four functionals, with PBE0's charges and bond orders, in the DFT code (12 atoms): 53 s on 4 vCPUs (AMD EPYC).", "search for the saddle point, with the learned potential OrbMol-v2 (53 atoms): 4,500 s on 4 vCPUs (AMD EPYC).", "PBE0-D3(BJ) saddle search and vibrations, in the DFT code (53 atoms): 1,931 s on 32 vCPUs (AMD EPYC).", "ωB97M-V saddle search, relaxations and vibrations, in the DFT code (53 atoms): 148 s on one H200."]}